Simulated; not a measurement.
{"material": "amorphous Si₈₆Ti₁₄ oxide", "family": "silicate glasses and oxynitrides", "design": {"base": "Si", "second": "Ti", "second_percent": 14, "third": null, "third_percent": 0, "fourth": null, "fourth_percent": 0, "nitrogen": 0}, "nominal_atomic_percent": {"O": 66.67, "Si": 28.67, "Ti": 4.67}, "method": "One cell of this glass, which learned potentials quenched from the melt and DFT then relaxed. One cell's values scatter about the glass's. Springs kept the hot anions from pairing. So fast a quench leaves more disorder than a real glass has, and the composition may really crystallise or unmix. VASP then calculated the cells in r²SCAN+rVV10 at one k-point, without spin. A cell counts as relaxed if no force is over 0.15 eV/Å. A learned potential proposes how the ions follow a strain or a field, and directions in which it slides are pinned. That can leave one cell's modulus a fifth too high. The moduli are Voigt's averages, an upper bound. Neighbours are counted within 1.32 times the cation's usual distance to its three nearest anions, and their means are over the cations. The mean bond length averages each kind of bond's median. The formation energy is from the elements' crystals and molecules, whose runs had their own cutoff and k-meshes, with no correction. The electrons' responses are plain r²SCAN's. The spectrum is of independent electrons on a finer mesh, with the empty bands raised by HSE06's shift. Tauc's line is fitted where α is 30,000 to 100,000 per cm, and no gap is given where it ends well below the cells' lowest transitions. The index is at 633 nm, from ε∞ in a finite field, with that spectrum's dispersion.", "check_against_measurements": {"summary": "Against measurements on dense films and bulk glasses of oxides and oxynitrides, this method's mean error, and its root-mean-square error in a change, were: density 1% low and 5% (45 cases); Young's modulus 18% low and 21% (29 cases); index 1% high and 3% (34 cases); dielectric constant κ 3% low and 37% (76 cases); Tauc gap 13% low and 23% (31 cases, and 1 with no value). Over amorphous materials of all sorts, they were 1% high and 2% for 50 bond lengths, and 1% high and 13% for 53 coordination numbers. No formation energy or thermal conductivity was compared.", "properties": {"density": {"bar": "met", "least_change_taken_as_resolved": "12%"}, "Young's modulus": {"bar": "missed, with an error in a change of 21% (23% among films), against a bar of 11% and 64% for predicting no change", "least_change_taken_as_resolved": "26%"}, "refractive index": {"bar": "missed, with an error in a change of 4.1% among films, against a bar of 3.5% and 19% for predicting no change", "least_change_taken_as_resolved": "7%"}, "dielectric constant κ": {"bar": "missed, with an error in a change of 37% (45% among films), against a bar of 15% and 90% for predicting no change", "least_change_taken_as_resolved": "57%"}, "Tauc gap": {"bar": "missed, with an error in a change of 23%, against a bar of 9% and 39% for predicting no change", "least_change_taken_as_resolved": "26%"}, "mean bond length": {"bar": "missed, with an error in a change of 2.7% among films, against a bar of 2% and 22% for predicting no change", "least_change_taken_as_resolved": "4%"}, "mean coordination number": {"bar": "missed, with an error in a change of 13% (15% among films), against a bar of 10% and 69% for predicting no change", "least_change_taken_as_resolved": "17%"}}}, "atoms_in_the_cell": {"O": 66, "Si": 29, "Ti": 4}, "density_g_per_cm3": 2.537, "youngs_modulus_gpa": 79.252, "mean_coordination": 4.061, "mean_bond_length_angstrom": 1.651, "formation_energy_ev_per_atom": -2.992, "static_dielectric_constant": 5.218, "refractive_index": 1.585, "tauc_gap_ev": 4.943, "bulk_modulus_gpa": 51.916, "shear_modulus_gpa": 31.813, "electronic_dielectric_constant": 2.467, "hse06_gap_between_levels_at_gamma_ev": 5.181, "failures": [], "structure_from_the_learned_potential": {"cubic_cell_side_angstrom": 11.07, "positions_angstrom": {"O": [[6.201, 3.445, 6.629], [3.882, 8.82, 10.107], [5.571, 2.802, 0.461], [7.682, 2.769, 8.596], [0.171, 3.826, 0.717], [5.798, 9.516, 3.021], [1.417, 7.26, 3.264], [1.65, 10.245, 6.496], [5.544, 4.308, 8.947], [2.463, 3.233, 9.505], [5.488, 8.01, 0.973], [4.759, 3.099, 4.585], [7.986, 10.633, 4.052], [6.246, 5.218, 1.166], [2.644, 9.292, 4.349], [3.455, 9.517, 1.608], [1.102, 0.341, 4.144], [5.755, 0.616, 4.501], [9.431, 10.507, 6.476], [5.614, 6.88, 9.638], [3.454, 3.715, 6.739], [8.159, 6.477, 5.638], [6.903, 10.442, 6.471], [6.518, 0.804, 2.022], [0.022, 1.622, 2.128], [10.209, 6.462, 4.096], [8.777, 4.651, 0.714], [0.942, 7.644, 9.03], [7.903, 5.882, 3.013], [0.619, 1.527, 10.486], [9.669, 3.407, 6.963], [10.57, 5.84, 10.16], [9.916, 3.462, 9.624], [4.089, 5.088, 10.792], [3.718, 6.046, 8.078], [4.998, 5.549, 5.767], [4.473, 10.251, 7.659], [10.644, 2.324, 4.729], [1.402, 9.725, 10.774], [10.104, 8.318, 2.225], [5.038, 7.967, 6.682], [8.181, 7.145, 0.767], [0.891, 5.213, 7.935], [2.683, 0.47, 9.182], [1.808, 2.923, 3.541], [3.963, 4.02, 2.117], [3.802, 1.416, 3.035], [4.52, 0.398, 0.193], [3.551, 1.085, 5.814], [8.261, 9.72, 0.63], [4.091, 7.494, 3.2], [1.3, 2.075, 7.74], [6.363, 9.323, 9.801], [2.85, 6.946, 5.56], [7.019, 0.723, 10.605], [7.501, 7.995, 7.645], [0.054, 9.009, 4.587], [8.459, 10.278, 9.005], [10.986, 9.969, 8.614], [7.679, 5.331, 7.932], [8.278, 1.638, 5.613], [9.838, 1.222, 8.337], [9.841, 6.767, 7.745], [10.187, 8.464, 10.664], [2.332, 2.288, 1.084], [8.836, 4.138, 4.617]], "Si": [[4.839, 3.957, 5.929], [0.383, 8.967, 9.799], [4.673, 5.592, 9.359], [0.73, 2.317, 0.837], [10.954, 7.779, 3.52], [4.97, 4.267, 0.854], [0.617, 1.789, 3.651], [2.752, 7.694, 4.097], [7.588, 10.314, 10.342], [4.433, 1.503, 4.534], [10.091, 4.476, 10.854], [9.694, 10.725, 8.07], [7.76, 5.714, 1.415], [8.782, 5.735, 4.354], [8.3, 6.665, 7.244], [5.853, 1.207, 0.578], [4.681, 8.664, 2.232], [3.037, 2.736, 2.47], [0.02, 6.349, 8.696], [4.118, 6.666, 6.553], [9.212, 8.393, 0.862], [8.146, 0.009, 5.625], [6.54, 10.912, 3.319], [9.33, 2.865, 5.468], [5.338, 8.224, 10.464], [9.283, 2.705, 8.379], [1.72, 1.762, 9.313], [1.307, 10.017, 4.927], [6.807, 3.983, 8.018]], "Ti": [[2.033, 3.809, 7.834], [3.041, 0.085, 7.273], [6.104, 9.206, 7.487], [3.163, 10.207, 11.004]]}}, "structure_relaxed_by_dft": {"cubic_cell_side_angstrom": 11.052, "positions_angstrom": {"O": [[6.19, 3.434, 6.622], [3.855, 8.813, 10.098], [5.553, 2.8, 0.451], [7.661, 2.759, 8.599], [0.183, 3.81, 0.722], [5.801, 9.492, 3.023], [1.415, 7.25, 3.249], [1.66, 10.213, 6.507], [5.521, 4.302, 8.938], [2.454, 3.223, 9.47], [5.477, 7.994, 0.968], [4.751, 3.091, 4.568], [7.992, 10.609, 4.034], [6.231, 5.216, 1.137], [2.654, 9.275, 4.35], [3.452, 9.506, 1.624], [1.115, 0.345, 4.164], [5.76, 0.617, 4.488], [9.434, 10.493, 6.452], [5.593, 6.875, 9.611], [3.452, 3.698, 6.725], [8.14, 6.478, 5.641], [6.898, 10.422, 6.457], [6.515, 0.798, 2.003], [0.026, 1.598, 2.129], [10.181, 6.455, 4.087], [8.77, 4.651, 0.723], [0.965, 7.642, 9.019], [7.864, 5.887, 3.011], [0.606, 1.514, 10.463], [9.643, 3.404, 6.957], [10.574, 5.836, 10.156], [9.901, 3.463, 9.614], [4.057, 5.091, 10.777], [3.705, 6.041, 8.057], [4.993, 5.542, 5.756], [4.499, 10.227, 7.691], [10.618, 2.322, 4.721], [1.395, 9.731, 10.772], [10.088, 8.312, 2.216], [5.025, 7.963, 6.668], [8.166, 7.141, 0.754], [0.89, 5.212, 7.923], [2.677, 0.476, 9.143], [1.807, 2.915, 3.534], [3.955, 4.008, 2.115], [3.794, 1.394, 3.028], [4.528, 0.387, 0.175], [3.555, 1.073, 5.812], [8.244, 9.714, 0.62], [4.091, 7.469, 3.198], [1.242, 2.098, 7.724], [6.344, 9.311, 9.783], [2.835, 6.928, 5.551], [7.015, 0.733, 10.561], [7.492, 7.979, 7.661], [0.06, 8.995, 4.587], [8.44, 10.243, 8.967], [10.984, 9.966, 8.599], [7.665, 5.32, 7.935], [8.254, 1.635, 5.604], [9.814, 1.218, 8.34], [9.831, 6.765, 7.747], [10.171, 8.457, 10.635], [2.335, 2.26, 1.075], [8.804, 4.14, 4.615]], "Si": [[4.835, 3.95, 5.913], [0.394, 8.963, 9.784], [4.648, 5.587, 9.343], [0.729, 2.296, 0.836], [10.933, 7.768, 3.514], [4.951, 4.265, 0.845], [0.616, 1.781, 3.654], [2.748, 7.674, 4.089], [7.575, 10.301, 10.307], [4.431, 1.493, 4.526], [10.085, 4.474, 10.847], [9.686, 10.706, 8.049], [7.741, 5.715, 1.41], [8.75, 5.736, 4.349], [8.291, 6.651, 7.248], [5.853, 1.21, 0.561], [4.68, 8.642, 2.236], [3.035, 2.719, 2.464], [0.032, 6.351, 8.691], [4.109, 6.659, 6.539], [9.198, 8.388, 0.853], [8.14, 0.006, 5.608], [6.543, 10.893, 3.305], [9.305, 2.867, 5.46], [5.312, 8.216, 10.443], [9.261, 2.702, 8.375], [1.698, 1.756, 9.282], [1.316, 9.996, 4.933], [6.789, 3.972, 8.015]], "Ti": [[2.019, 3.803, 7.802], [3.067, 0.06, 7.268], [6.109, 9.184, 7.481], [3.154, 10.2, 11.013]]}}, "run_times": ["melt and quench on the learned potential PET-MAD-S 1.6 (with VASP's single points, to correct its pressure), 6 runs (99 to 102 atoms): 4,666 to 8,070 s each on 4 vCPUs (AMD EPYC).", "r²SCAN+rVV10 relaxation in VASP, 6 runs (99 to 102 atoms): 449 to 2,709 s each on 16 vCPUs (AMD EPYC, Intel Xeon).", "r²SCAN response to a field in VASP, 4 runs (99 to 102 atoms): 1,548 to 2,677 s each on 16 vCPUs (AMD EPYC).", "r²SCAN response to a field in VASP (again, by damped steps, as the Born charges had missed their sum rule), 2 runs (99 to 102 atoms): 2,260 to 3,185 s each on 16 vCPUs (AMD EPYC).", "r²SCAN+rVV10 force constants in VASP, 4 runs (99 to 102 atoms): 777 to 1,335 s each on 16 vCPUs (AMD EPYC).", "r²SCAN+rVV10 elastic constants in VASP, 6 runs (99 to 102 atoms): 764 to 1,533 s each on 16 vCPUs (AMD EPYC, Intel Xeon).", "HSE06 levels in VASP, 4 runs (99 to 102 atoms): 205 to 268 s each on 16 vCPUs (AMD EPYC, Intel Xeon).", "r²SCAN optical spectrum in VASP, 4 runs (99 to 102 atoms): 366 to 877 s each on 16 vCPUs (AMD EPYC, Intel Xeon)."]}